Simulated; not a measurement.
{"formula": "SnSiP3", "space_group": "Pnma", "property": "Seebeck coefficient against doping and temperature", "of": {"carriers": "electrons"}, "method": {"name": "Boltzmann equation at a constant relaxation time, on HSE06's bands with spin–orbit coupling, as our own script fitted them to its levels and r²SCAN's", "program": "The DFT code and BoltzTraP2 26.3.1", "known_error": "In our tests on five undoped semimetals at 300 K, it had the wrong sign in two, and missed the measured coefficients by 8 to 79 μV/K, while it gave another, Fe₂VAl, a false gap of about 1 eV. In later tests with the DFT code on ScAs and WSi₂, whose bands overlap by over 1 eV, it had the right signs, and missed their small coefficients by up to 7 μV/K. Our only test on a doped crystal whose bands overlap by over 0.1 eV in r²SCAN was Cu₃SbSe₄, which is really a semiconductor, and there it missed measured coefficients by up to 370 μV/K. Our checks add no k-points between the lines that a note describes, so a value can occasionally be off by several times what they show, above all where many bands cross near an edge, as in a supercell."}, "notes": ["Each mass is that of one parabolic band with as many electrons and the same conductivity or Seebeck coefficient. Those are of the electrons alone, and count the undoped crystal's own among them.", "The values without an axis are for grains of all orientations side by side.", "While one sign of carrier conducts, the coefficient depends on how the relaxation time changes with energy, and not on its length. The second set of values has scattering in proportion to the density of states, which in doped crystals missed measurements by more, nearly always falling short, and sometimes had the wrong sign. Among undoped semimetals it had the measured sign in CoSi, NbP, NbAs, TaAs and ScAs, but on r²SCAN's bands not in Fe₂VAl.", "Doping only moves the Fermi level in the static crystal's bands, which is crude at 10²¹ per cm³. Phonon drag and polarons are left out, and whether the crystal can be so doped or so heated isn't calculated."], "caution": "Some of these results are doubtful; see the notes after them.", "structure": {"cell": {"a": 6.314, "b": 10.292, "c": 6.547}, "sites": [["Sn", "4a", 0, 0, 0], ["Si", "4c", 0.0198, 0.25, 0.416], ["P", "4c", 0.3832, 0.25, 0.4029], ["P", "8d", 0.0881, 0.5707, 0.4115]], "relaxed_in": "r²SCAN", "starting_structure": "a calculated one from the Alexandria database"}, "values": {"net_doping_per_cm3": [1e+18, 1e+19, 1e+20, 1e+21], "seebeck_coefficient_microvolt_per_K": {"300 K": [1, 1, 1, 1], "600 K": [0, 0, 0, 2], "900 K": [-1, -1, -1, 3]}, "seebeck_coefficient_with_scattering_by_density_of_states_microvolt_per_K": {"300 K": [-10, -10, -10, -3], "600 K": [-11, -11, -11, -6], "900 K": [-10, -10, -10, -7]}, "seebeck_coefficient_by_axis_microvolt_per_K": {"a": {"300 K": [6, 6, 6, 5], "600 K": [10, 10, 10, 11], "900 K": [13, 13, 13, 16]}, "b": {"300 K": [-3, -3, -2, 0], "600 K": [-6, -6, -5, -1], "900 K": [-9, -9, -8, -4]}, "c": {"300 K": [-4, -4, -4, -1], "600 K": [-10, -9, -9, -4], "900 K": [-14, -14, -13, -7]}}, "conductivity_over_relaxation_time_1e18_per_ohm_m_s": {"300 K": [220, 220, 220, 210], "600 K": [220, 220, 220, 210], "900 K": [210, 210, 210, 210]}, "conductivity_over_relaxation_time_by_axis_1e18_per_ohm_m_s": {"a": {"300 K": [260, 260, 260, 240], "600 K": [260, 260, 260, 240], "900 K": [260, 260, 260, 240]}, "b": {"300 K": [230, 230, 230, 230], "600 K": [220, 230, 230, 230], "900 K": [220, 220, 220, 230]}, "c": {"300 K": [160, 160, 160, 170], "600 K": [160, 160, 160, 170], "900 K": [160, 160, 160, 170]}}, "undoped_seebeck_coefficient_microvolt_per_K": {"300 K": 1, "600 K": 0, "900 K": -1}, "undoped_seebeck_coefficient_with_scattering_by_density_of_states_microvolt_per_K": {"300 K": -10, "600 K": -11, "900 K": -10}, "undoped_seebeck_coefficient_by_axis_microvolt_per_K": {"a": {"300 K": 6, "600 K": 10, "900 K": 13}, "b": {"300 K": -3, "600 K": -6, "900 K": -9}, "c": {"300 K": -4, "600 K": -10, "900 K": -14}}, "undoped_conductivity_over_relaxation_time_1e18_per_ohm_m_s": {"300 K": 220, "600 K": 220, "900 K": 210}, "undoped_conductivity_over_relaxation_time_by_axis_1e18_per_ohm_m_s": {"a": {"300 K": 260, "600 K": 260, "900 K": 260}, "b": {"300 K": 230, "600 K": 220, "900 K": 220}, "c": {"300 K": 160, "600 K": 160, "900 K": 160}}, "undoped_carriers_of_each_sign_per_cm3": {"300 K": 1.8e+21, "600 K": 1.9e+21, "900 K": 1.9e+21}, "fermi_level_above_the_conduction_band_bottom_eV": {"300 K": [0.9, 0.9, 0.91, 1.01], "600 K": [0.9, 0.9, 0.91, 1.01], "900 K": [0.9, 0.91, 0.91, 1.01]}, "conductivity_mass_in_electron_masses": {"300 K": [0.43, 0.43, 0.44, 0.48], "600 K": [0.44, 0.44, 0.44, 0.48], "900 K": [0.45, 0.45, 0.45, 0.49]}, "seebeck_mass_in_electron_masses": {"300 K": [0.5, 0.49, 0.49, 0.42], "600 K": [0.5, 0.5, 0.49, 0.43], "900 K": [0.5, 0.49, 0.49, 0.43]}, "highest_power_factor_over_relaxation_time_1e10_W_per_m_K2_s": {"600 K": null, "900 K": null}, "doping_at_that_power_factor_per_cm3": {"600 K": null, "900 K": null}, "seebeck_coefficient_at_that_power_factor_microvolt_per_K": {"600 K": null, "900 K": null}, "overlap_of_these_bands_eV": 1.61}, "ground_state": {"method": "r²SCAN", "program": "dft", "energy_above_hull_meV_per_atom": 32, "magnetic_order": "none"}, "notes_on_the_results": {"notes": ["The bands are r²SCAN's, corrected by a fit to HSE06's own levels at 59 k-points. Near the edges the fit misses a point that is left out of it by about 24 meV, on average.", "The bands have an overlap of 1.61 eV. A narrow gap or an overlap can change much with the method, and these results with it. HSE06 was made self-consistent on a thin k-mesh, which can widen a narrow gap by about 0.05 eV.", "Within 0.3 eV of their bottom, the conduction bands have minima at the zone-boundary point k = (0.5, 0.5, 0.5) (one valley, shared by 2 bands). Here k is in the reciprocal axes of the conventional cell. Valleys with a barrier of under 15 meV between them count as one. Where two bands cross, the interpolation can make the crossing look like a valley.", "The sums count the calculated bands' states within 1.2 eV of the band edges, with BoltzTraP2's limit on the Fermi function's argument (fd._FD_XMAX) set to 60. For the second set, our script finds the mean squared velocity at each energy in bins of 0.005 meV, on up to eight randomly shifted k-meshes.", "BoltzTraP2 interpolated the bands from 2,125 k-points that symmetry leaves distinct, and misses further points in and around the overlap by about 5 meV. The crystal's lattice planes lie up to 10.3 Å apart, so each k-point near a band edge was put on a line of 12 across the zone, at right angles to those planes. As a check, the sums were repeated with lines of half as many, and with a Fourier series that is smoother from one line to the next, and on a coarser mesh of the interpolated bands, each time with other random shifts. That changes the given tables of Seebeck coefficients and conductivities by 3% or less, with a coefficient's size taken as at least 86 μV/K and at most 500. Any that it changes by over 5%, or doesn't give, is null, as is an axis's coefficient wherever its conductivity is. So is any mass or power factor that rests on one, or itself changes by over 10%, or whose best doping isn't settled.", "If the real crystal has a gap, even HSE06 may leave it too narrow or closed, since the structure was relaxed without one, which can move the bonds that set it.", "The undoped crystal's own electrons and holes change the coefficient by 10 μV/K or more up to 10²¹ per cm³ at 300 K, up to 10²¹ at 600 K and up to 10²¹ at 900 K, and the second set's often at heavier doping and lower temperature too. Those values, of which some even have their sign reversed, hang on the overlap, and on giving electrons and holes the same relaxation time.", "The undoped values hang on the overlap, and the coefficient above all on the assumption that electrons and holes have the same relaxation time. At 300 K the two sets disagree even in its sign, so the bands alone don't settle it.", "The highest power factor is sought among the dopings of 10¹⁷ to 10²¹ per cm³ that give the coefficient the carriers' own sign, and leave the Fermi level within 0.5 eV of the overlap. At 300 K there is no such doping."]}, "run_times": {"this_property": ["r²SCAN+SOC single point with band energies, 12 runs (20 atoms, 120 k-points): from 22 s (bands at 5 k-points) to 81 s (bands at 83 k-points) on 16 vCPUs (AMD EPYC), summing to 12 min.", "Gaussian-process model of a hybrid's correction to the bands, 5 runs: 1 to 2 s each on 4 vCPUs (AMD EPYC), summing to 8 s.", "HSE06+SOC single point with band energies, 4 runs (20 atoms, 8 k-points, light settings): from 1.9 min (bands at 12 k-points) to 2.7 min (bands at 18 k-points) on 16 vCPUs (AMD EPYC), summing to 8.6 min.", "r²SCAN+SOC single point with band energies, 15 runs (20 atoms, 120 k-points): from 82 s (bands at 100 k-points) to 13 min (bands at 99 k-points) on 16 vCPUs (Intel Xeon), summing to 59 min.", "BoltzTraP2, band interpolation and Boltzmann transport, 4 runs (20 atoms, 17 bands): from 45 s to 96 s (both of those: 2,125 irreducible k-points) on 4 vCPUs (Intel Xeon), summing to 4.3 min.", "BoltzTraP2, band interpolation and search for valleys (20 atoms, 17 bands, 640 irreducible k-points): 12 s on 4 vCPUs (Intel Xeon).", "Together these used 21 vCPU-hours."]}}